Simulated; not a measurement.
{"formula": "C4H4O2N2", "space_group": "P2_1/c", "property": "orbital make-up of the electronic states", "method": {"name": "r²SCAN+rVV10, with Löwdin's projections of the states", "program": "our DFT code", "known_error": "In our tests on 61 crystals, our DFT code and VASP agreed within 0.05 eV on a centre and 1 point on a share nine times in ten, but another choice of orbitals often changes a share by 10 to 60% of itself, and typically moves a centre by 0.1 eV, or by 0.3 for an early metal's d and 0.7 for a metal's p."}, "notes": ["Our DFT code projects the states on free atoms' orbitals, made orthogonal by Löwdin's method, and our own script averages over energy, so counts and shares are approximate.", "A shell's centre is the mean energy of the middle 80% of its filled states, over all its element's atoms, and its marks are the means around their 10% and 90% points. Its count includes its share of the bonds, so a formally empty shell has one too.", "What a shell has below the lowest energy that is counted, as in the 2s bands of N, O and F, is left out, so its count can be short.", "Energies are from the valence-band top, and states are counted down to −12 eV. A shell may have gaps between its marks, so its centre is a mean and needn't be a level. Weight in a distant band can pull a mark far out, and the centre too.", "The shares of the highest filled and the lowest empty state are means over any states that are degenerate with them. Those within 0.3 eV can differ, since a flatter band nearby can outweigh that state.", "The rest of the states lies in shells that aren't named, such as most elements' outer s, or in no orbital, as between the atoms.", "The remaining notes are on the crystal's structure and ground state.", "In a crystal of molecules, the gap in r²SCAN+rVV10 was typically 35 to 45% narrower than by G₀W₀ in our tests."], "values": {"filled_shells": {"C 2p": {"electrons_per_atom": 2.5, "centre_eV": -5.73, "lower_mark_eV": -9.5, "upper_mark_eV": -2.0}, "H 1s": {"electrons_per_atom": 0.6, "centre_eV": -6.8, "lower_mark_eV": -8.7, "upper_mark_eV": -5.3}, "O 2p": {"electrons_per_atom": 4.5, "centre_eV": -3.01, "lower_mark_eV": -7.9, "upper_mark_eV": -0.6}, "N 2p": {"electrons_per_atom": 2.2, "centre_eV": -7.25, "lower_mark_eV": -9.7, "upper_mark_eV": -4.0}}, "shares_within_0.3_eV_of_the_valence_band_top_percent": {"O 2p": 68, "C 2p": 15, "N 2p": 15, "the rest": 2}, "shares_within_0.3_eV_of_the_conduction_band_bottom_percent": {"N 2p": 43, "C 2p": 29, "O 2p": 24, "H 1s": 1, "the rest": 4}, "shares_of_the_highest_filled_state_percent": {"O 2p": 68, "N 2p": 16, "C 2p": 14, "the rest": 2}, "shares_of_the_lowest_empty_state_percent": {"N 2p": 43, "C 2p": 28, "O 2p": 23, "H 1s": 1, "the rest": 5}}, "structure": {"cell": {"a": 3.682, "b": 11.056, "c": 5.42, "beta": 92.35}, "sites": [["C", "4e", 0.0829, 0.1153, 0.4394], ["C", "4e", 0.13, 0.5461, 0.2177], ["H", "4e", 0.1637, 0.2073, 0.3974], ["H", "4e", 0.2469, 0.579, 0.392], ["O", "4e", 0.4181, 0.1349, 0.8052], ["N", "4e", 0.2154, 0.0697, 0.6582]], "relaxed_in": "r²SCAN+rVV10", "starting_structure": "a measured one from the Crystallography Open Database"}, "ground_state": {"method": "r²SCAN+rVV10", "program": "our DFT code", "energy_above_hull_meV_per_atom": 534, "magnetic_order": "none"}, "notes_on_the_results": {"notes": ["The remaining notes are on the crystal's structure and ground state.", "Another structure of this formula, a measured one (COD 2233232) in space group Pna2_1, made of separate C₄H₄O₂N₂ molecules whose atoms are bonded differently, lies 386 meV per atom below the crystal."]}, "run_times": {"this_property": ["Our DFT code, r²SCAN+rVV10 single point with density of states (24 atoms, 105 k-points, 750-point k-mesh for the density of states): 20 s on 16 vCPUs (AMD EPYC)."]}}